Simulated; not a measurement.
{"formula": "Ba3Al2P4", "space_group": "C2/c", "property": "band gap", "method": {"name": "HSE06, without phonons or spin–orbit coupling, but for the values that name the coupling", "program": "dft", "known_error": "In our tests on 150 semiconductors to which it gave 1 to 4 eV, HSE06 missed the measured gap by 0.3 eV on average, and was up to about 1 eV too narrow in ionic ones."}, "caution": "The crystal's structure or ground state is in some doubt; see the notes after the results.", "structure": {"cell": {"a": 13.599, "b": 10.476, "c": 6.998, "beta": 94.86}, "sites": [["Ba", "4e", 0, 0.1005, 0.25], ["Ba", "8f", 0.1282, 0.3703, 0.571], ["Al", "8f", 0.2061, 0.1228, 0.9338], ["P", "8f", 0.1222, 0.3141, 0.0275], ["P", "8f", 0.1689, 0.07, 0.6012]], "relaxed_in": "r²SCAN+rVV10", "starting_structure": "a calculated one from the Open Quantum Materials Database"}, "values": {"band_gap_eV": 1.76, "gap_type": "direct", "valence_top_at": "Γ", "conduction_bottom_at": "Γ", "least_direct_gap_eV": 1.76, "band_gap_with_spin_orbit_eV": 1.76}, "ground_state": {"method": "r²SCAN+rVV10", "program": "dft", "energy_above_hull_meV_per_atom": 12, "band_gap_eV": 1.38, "magnetic_order": "none"}, "notes_on_the_results": {"notes": ["Spin–orbit coupling doesn't change the gap in r²SCAN on this structure, and so is taken not to change HSE06's.", "The remaining notes are on the crystal's structure and ground state.", "The crystal lies 12 meV per atom above another structure of this formula, one from the Materials Project in space group Pnma."]}, "run_times": {"this_property": ["HSE06 single point with band energies (18 atoms, 36 k-points, bands at 4 k-points): 28 s on 32 vCPUs (AMD EPYC).", "r²SCAN single point (18 atoms, 24 k-points): 10 s on 4 vCPUs (AMD EPYC).", "r²SCAN single point (18 atoms, 90 k-points): 10 s on 16 vCPUs (AMD EPYC).", "r²SCAN single point with band energies (18 atoms, 24 k-points, bands at 64 k-points): 13 s on 16 vCPUs (AMD EPYC).", "r²SCAN single point with band energies (18 atoms, 24 k-points, bands at 5 k-points): 13 s on 4 vCPUs (AMD EPYC).", "r²SCAN+SOC single point with band energies (18 atoms, 24 k-points, with a search for the band edges over many further k-points): 23 s on 16 vCPUs (AMD EPYC).", "Together these used 29 vCPU-minutes.", "Of these, the runs added for a study of the band edges with spin–orbit coupling (methods run: r²SCAN, r²SCAN+SOC) used 14 vCPU-minutes.", "A calculation may also rest on runs that weren't added for it."]}}